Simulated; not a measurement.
{"formula": "UIrGa5", "space_group": "P4/mmm", "property": "surface energy and work function", "of": {"face": "(0 0 1)", "terminations": ["UGa, with 2 Ga at 2.04 Å beneath it as cut", "2 Ga, with Ir at 1.34 Å beneath it as cut"]}, "method": {"name": "r²SCAN on a slab", "program": "dft", "known_error": "In our r²SCAN tests on four faces of Fe and Ni, work functions were 0.25 to 1.0 eV too low, and Fe's mean surface energy matched measurement; other magnets' are untested."}, "notes": ["The slab was started in the crystal's magnetic order, and no other was tried at the face.", "Its f electrons can settle in other orbitals than the crystal's, which isn't checked directly. In our tests that moved a metal's surface energy by about 0.1 J/m², and made an oxide's far too high.", "The surface stress is rough: in our test on one face of a metal, it went from 0.8 to 1.9 N/m with the mesh and the thickness.", "The moments are sizes, for each element's outermost atoms, however deep those lie. Each is within a sphere whose radius is about 0.4 of its atom's shortest bond, so a change in that bond at the face changes the value by that alone.", "The cut breaks 21.4 Ga–Ga (2.97 Å), 21.4 U–Ga (2.97 Å) and 5.4 U–Ir (3.38 Å) bonds per nm², for the two new faces together.", "The slab's two sides differ, so its energy and stress are their means, and any pair of numbers is in the order of the terminations.", "The slab is bare and stoichiometric. A learned potential (PET-OMat) chose its cut and starting positions, from which r²SCAN relaxed it, with its middle held. A reconstruction may have been missed, and no other thickness was tried.", "The values leave out spin–orbit coupling.", "The remaining notes are on the crystal's structure and ground state.", "A partly filled 5f shell has several states in r²SCAN, and a calculation can end in one that is up to 0.1 eV per atom above the lowest, with another gap and another ranking of the magnetic orders. In our tests, r²SCAN's volumes for metals with moments on uranium ran from 4% too small to 7% too large.", "DFT can miss strong correlation in the 5f bands of uranium, so the real states at the Fermi level may be quite different.", "r²SCAN can give a metal moments that are too large, or that the real one lacks, and can choose the wrong order."], "caution": "Some of these results are doubtful; see the notes after them.", "values": {"mean_surface_energy_J_per_m2": 1.28, "work_function_eV": [3.3, 3.97], "mean_tensile_surface_stress_averaged_over_directions_N_per_m": 1.7, "outer_atoms_move_out_from_slab_middle_A": [{"U": 0.01, "Ga": -0.16}, {"Ga": -0.16}], "moment_within_spheres_of_topmost_atoms_μB": [{"U": 2.54}, {"U": 2.17}], "their_moment_within_spheres_in_the_crystal_μB": [{"U": 2.21}, {"U": 2.21}]}, "structure": {"cell": {"a": 4.323, "c": 6.767}, "sites": [["U", "1a", 0, 0, 0], ["Ir", "1b", 0, 0, 0.5], ["Ga", "1c", 0.5, 0.5, 0], ["Ga", "4i", 0, 0.5, 0.3015]], "relaxed_in": "r²SCAN", "starting_structure": "a measured one from the Crystallography Open Database", "slab": {"atoms": 56, "thickness_A": 13.5, "surface_cell": {"a": 6.11, "b": 12.23, "gamma": 90.0}}}, "ground_state": {"method": "r²SCAN", "program": "dft", "energy_above_hull_meV_per_atom": 0, "magnetic_order": "antiferromagnetic"}, "notes_on_the_results": {"notes": ["Those differ slightly, which adds to the error of any difference between the runs, and can by itself fail a check.", "Relaxing forms new Ga–Ga bonds of 2.66 Å in place of severed ones, and doubles the face's cell.", "Another cut of this face gives 1.54 J/m².", "The remaining notes are on the crystal's structure and ground state.", "The ground state's moments on uranium are the spins alone, without the orbital moments that spin–orbit coupling brings. The real moments on uranium, and their order, may be quite different, and in many such metals they vanish."]}, "run_times": {"this_property": ["The learned potential PET-OMat, first guess at the structure, which DFT may not use (14 atoms): 10 s on 4 vCPUs (AMD EPYC).", "The learned potential PET-OMat, screening and relaxations of candidate slabs, 3 runs (at most 96 atoms): from 40 s (1 face) to 3.3 min (12 faces) on 16 vCPUs (AMD EPYC), summing to 5.8 min.", "r²SCAN relaxation in a fixed cell, 3 runs (spin-polarised, cell with vacuum): from 50 s (28 atoms, 36 k-points, 5 steps) to 5.8 min (70 atoms, 12 k-points, 6 steps) on 16 vCPUs (AMD EPYC), summing to 9.9 min.", "r²SCAN single point, 2 runs (spin-polarised, cell with vacuum): 18 min (42 atoms, 49 k-points) and 68 min (70 atoms, 27 k-points) on 16 vCPUs (AMD EPYC).", "r²SCAN single point, 6 runs (spin-polarised): from 44 s (28 atoms, 81 k-points, cell with vacuum) to 7.6 min (14 atoms, 783 k-points) on 16 vCPUs (AMD EPYC), summing to 25 min.", "r²SCAN relaxation in a fixed cell (42 atoms, 25 k-points, spin-polarised, cell with vacuum, 4 steps): 22 min on 16 vCPUs (AMD EPYC).", "Together these used 40 vCPU-hours.", "These runs were for 4 cuts of its faces together."]}}